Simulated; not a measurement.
{"what": "Decomposition of NiI2 in the gas", "formula": "NiI2", "about": "The first step by which one uncharged molecule falls into two, in the gas, which competes with atomic layer deposition. Routes of several steps, chains of radicals, reactions between molecules and those on surfaces weren't searched, and any of them can be far faster. The molecule is a precursor, a co-reactant or a possible by-product of a cycle that deposits a conductor, and may never have been made. Formulas show which atoms are joined, and no multiple bonds.", "method": {"program": "The DFT code, in Gaussian basis sets, with all electrons and scalar relativity (X2C), but for the values that are marked as in plane waves.", "search": "The learned potential OrbMol-v2 searched each species' shapes, conformers and spins. It also ranked the breaking of every bond outside a ring, and the usual eliminations, in which an atom or group moves through a ring of up to six to another that then leaves. It sought the saddles of up to six with low products. DFT followed the loss of each ligand from a metal, and what the potential found likeliest of the rest. Retro-ene steps, those that break two bonds of a ring, and most within one alkyl group weren't searched.", "structures": "The lowest few forms of each low spin, and the saddles, were relaxed in PBE0-D3(BJ), which also gave the harmonic vibrations. That used x2c-TZVPPall on C and H, and the energies' basis on other atoms.", "energies": "Single points on those structures, each with a search for lower electronic states, in x2c-TZVPPall (quadruple zeta from K on) with added diffuse functions, and with no counterpoise correction. Open shells are unrestricted, and so is a singlet where that lowers it. Each species has the spin that is lowest in ωB97M-V, which is the main method, and a saddle has the molecule's. ωB97M(2) is a double hybrid, which can fail badly for a partly filled d shell.", "CCSD(T)": "On restricted Hartree–Fock orbitals, in x2c-TZVPPall, plus MP2's change on going to x2c-QZVPPall with added diffuse functions. Hf to Hg instead have cc-pwCVTZ-PP and cc-pwCVQZ-PP, with core potentials. The valence is correlated, with any shells just under it. It isn't extrapolated to a complete basis.", "plane_waves": "Four functionals that are used on metals' surfaces are shown for comparison, and enter no rate. They are PAW single points on the same structures and spins, with 10 Å or more between periodic images, and cutoffs centred on 510 or 570 eV. RPBE has no dispersion, and optB88-vdW is close kin to rev-vdW-DF2, so their agreement shows little.", "thermal_terms": "An ideal gas of rigid rotors with unscaled harmonic vibrations, in one conformer. The entropy of modes under about 100 cm⁻¹ is damped by Grimme's formula. All the methods share these terms, and the spin–orbit shift.", "charges_and_bond_orders": "Intrinsic charges come from the DFT code's own form of intrinsic atomic orbitals, and bond orders are Wiberg–Mayer indices in similar orbitals.", "rates": "A channel with a saddle has transition-state theory's rate, with no tunnelling. One without is a rough ceiling, as no path was calculated: the equilibrium constant, times the rate at which its products would rejoin at every collision of hard spheres 5 Å across. That ceiling and kT/h cap every channel. A barrier to rejoining, a change of spin or the need to line up can make the real rate lower by powers of ten. Each is then slowed to 100 Pa of N2 by Lindemann and Hinshelwood's formula, with strong collisions and harmonic states. They're forward rates alone, and an error of 10 kJ/mol changes one 8-fold at 300 °C. The shared entropies' error can be tenfold too, and isn't in the spread."}, "check_against_measurements": "On 30 measured transition metals' bond enthalpies (nearly all to F, Cl or methyl, and none of them to Zr or Hf), ωB97M-V is off by a mean of 18 kJ/mol (4.8%), and passes the marks that were set beforehand. Those had too few cases like this molecule's fastest channel to check it. Against 5 measured rates of silanes' and aluminium alkyls' eliminations at high pressure, the rates were off by a mean factor of 18.1 in ωB97M-V, 19.8 in PBE0-D3(BJ) and 86.0 in r²SCAN-D4. As free-energy barriers, in ωB97M-V, 8 differences between them of over 0.2 eV (0.68 on average) were 29% off, and 100% had the right sign. So ωB97M-V missed our pass mark (tenfold, with differences under 50% off and 85% right in sign). No transition metal's rate was checked, nor the slowing at low pressure.", "searched": {"starts_of_the_molecule": 14, "channels_ranked_by_the_learned_potential": 2, "saddles_sought": 0, "saddles_that_it_found": 0}, "doubts": ["NiI has a degenerate ground state, whose spin–orbit lowering (about 7 kJ/mol to first order) is treated only roughly, and may be off by half or more. Every method shares that error.", "Some of these results are doubtful; see the notes after them."], "channels": [{"reaction": "NiI2 → NiI + I", "how": "a ligand leaves the metal", "products_less_the_molecule": {"enthalpy_at_298_K_kJ_per_mol": {"ωB97M-V": 210.0, "PBE0-D3(BJ)": 240.3, "r²SCAN-D4": 284.7, "ωB97M(2)": 221.6, "CCSD(T)": 239.3}, "agreement": "They agree on its sign, and span 75 kJ/mol, or 36% of ωB97M-V's.", "the_same_in_plane_waves": {"rev-vdW-DF2": 262.5, "r²SCAN+rVV10": 286.7, "optB88-vdW": 260.4, "RPBE": 243.6}, "spin–orbit_shift_within_those_kJ_per_mol (self-consistent two-component PBE0's)": -33.1, "PBE0-D3(BJ)_entropy_at_298_K_and_1_bar_J_per_mol_K": 123}, "ceiling_on_the_forward_rate_at_300_°C": {"log10_per_s_in_100_Pa_of_N2": {"ωB97M-V": -8.5, "PBE0-D3(BJ)": -11.0, "r²SCAN-D4": -14.9, "ωB97M(2)": -9.4, "CCSD(T)": -11.0}, "in_ωB97M-V": {"at_high_pressure": {"log10_per_s": -2.9, "Arrhenius_energy_kJ_per_mol": 212, "log10_of_the_prefactor_per_s": 16.4}, "log10_of_the_share_of_10_Pa_of_this_reactant_that_this_step_alone_would_split_at_equilibrium": -4.2}}}], "these_channels_together": {"conditions": "10 Pa of the vapour in 100 Pa of N2. In ωB97M-V at 300 °C the fastest is NiI2 → NiI + I, which has only a ceiling. It's for single molecules, with no oligomer counted.", "fastest_of_them_at_300_°C": "the same in every method", "log10_of_the_ceiling_on_the_forward_rate_per_s": {"100 °C": {"ωB97M-V": -18.3, "PBE0-D3(BJ)": -22.3, "r²SCAN-D4": -28.3, "ωB97M(2)": -19.8, "CCSD(T)": -22.2}, "200 °C": {"ωB97M-V": -12.3, "PBE0-D3(BJ)": -15.5, "r²SCAN-D4": -20.2, "ωB97M(2)": -13.5, "CCSD(T)": -15.4}, "300 °C": {"ωB97M-V": -8.5, "PBE0-D3(BJ)": -11.0, "r²SCAN-D4": -14.9, "ωB97M(2)": -9.4, "CCSD(T)": -11.0}, "400 °C": {"ωB97M-V": -5.8, "PBE0-D3(BJ)": -8.0, "r²SCAN-D4": -11.2, "ωB97M(2)": -6.6, "CCSD(T)": -7.9}}, "spread_across_methods_in_powers_of_ten": {"100 °C": 10.1, "200 °C": 7.9, "300 °C": 6.4, "400 °C": 5.4}, "°C_at_which_the_ceiling_on_the_forward_rate_reaches_0.01_per_s": {"ωB97M-V": 630, "PBE0-D3(BJ)": 760, "r²SCAN-D4": "over 800", "ωB97M(2)": 680, "CCSD(T)": 760}, "°C_at_which_NiI2 → NiI + I_alone_would_split_1%_of_10_Pa_of_its_reactant_at_equilibrium": {"ωB97M-V": 470, "PBE0-D3(BJ)": 575, "r²SCAN-D4": 725, "ωB97M(2)": 510, "CCSD(T)": 570}}, "species": [{"species": "NiI2", "spin_in_ωB97M-V": "triplet", "spins_relaxed_in_DFT": ["singlet", "triplet"], "other_low_spins'_electronic_energies_over_it_kJ_per_mol": {"broken-symmetry singlet": {"ωB97M-V": 63.0, "PBE0-D3(BJ)": 52.5, "r²SCAN-D4": 50.0, "ωB97M(2)": 38.9}}, "in_PBE0-D3(BJ)": {"ligands": [{"ligand": "I", "count": 2, "distances_Å": {"Ni–I": [2.38]}, "summed_bond_order": 0.82, "intrinsic_charge_e": -0.46}], "centre's_charge_e": {"intrinsic": 0.92, "Bader": 0.76}, "dipole_moment_D": 0.0, "highest_filled_level_eV": -7.96, "orbital_gap_eV": 3.51, "zero_point_energy_kJ_per_mol": 3.7, "entropy_at_298_K_J_per_mol_K": 319, "atoms_Å": "Ni 0.000 0.000 0.000; I 0.570 2.001 1.155; I -0.568 -2.002 -1.155"}}, {"species": "NiI", "spin_in_ωB97M-V": "doublet", "spins_relaxed_in_DFT": ["doublet", "quartet"], "in_PBE0-D3(BJ)": {"ligands": [{"ligand": "I", "count": 1, "distances_Å": {"Ni–I": [2.349]}, "summed_bond_order": 0.84, "intrinsic_charge_e": -0.47}], "centre's_charge_e": {"intrinsic": 0.47, "Bader": 0.39}, "atoms_Å": "Ni 0.000 0.000 0.000; I -1.410 0.056 -1.878"}}, {"species": "I", "spin_in_ωB97M-V": "doublet"}], "relaxed_again_in_plane_waves": {"method": "From the same search, relaxed in rev-vdW-DF2 with the spin held, and with vibrations by finite differences. Its entropy is harmonic, at 1 bar, with softer modes raised to 50 cm⁻¹.", "species": [{"species": "NiI2", "in_rev-vdW-DF2": {"spin": "triplet", "entropy_at_298_K_J_per_mol_K": 330, "wavenumbers_cm⁻¹_(imaginary_as_negative)": "48 48 155 344"}, "other_low_spins'_electronic_energies_over_it_kJ_per_mol": {"singlet": {"rev-vdW-DF2": 27.7, "r²SCAN+rVV10": 49.9, "optB88-vdW": 27.4, "RPBE": 30.1}}, "the_singlet_was_relaxed_as_a_closed_shell_and_its_energy_has_opposed_spins_in": ["rev-vdW-DF2", "r²SCAN+rVV10", "optB88-vdW", "RPBE"]}]}, "notes_on_the_results": {"doubts": ["ωB97M-V's energy of NiI2 → NiI + I is 29 kJ/mol below CCSD(T)'s 275 (both electronic), so the main value is unsure.", "The DFT code warned of NiI2 in CCSD(T) (reference not lowest), so that method's value is less sure."]}, "run_times": ["search over shapes, conformers and spins, with the learned potential OrbMol-v2, 2 runs (2 to 3 atoms): 8 to 10 s each on 4 vCPUs (Intel Xeon).", "rev-vdW-DF2 relaxations and vibrations in plane waves, in the DFT code (3 atoms): 1,239 s on 8 vCPUs (AMD EPYC).", "single points in four functionals in plane waves, in the DFT code, 6 runs (1 to 3 atoms): 186 to 510 s each on 8 vCPUs (AMD EPYC, Intel Xeon).", "PBE0-D3(BJ) relaxations and vibrations, in the DFT code, 3 runs (1 to 3 atoms): 8 to 3,599 s each on 4 vCPUs (AMD EPYC).", "single points in four functionals, with PBE0's charges and bond orders, in the DFT code, 4 runs (1 to 3 atoms): 8 to 1,105 s each on 4 vCPUs (AMD EPYC).", "survey of the ways to fall apart, with the learned potential OrbMol-v2 (3 atoms): 21 s on 4 vCPUs (Intel Xeon).", "PBE0 single points without and with spin–orbit coupling, in the DFT code, 3 runs (1 to 3 atoms): 5 to 71 s each on 4 vCPUs (AMD EPYC).", "CCSD(T) in a triple-zeta basis, and MP2 in a quadruple-zeta one, in the DFT code, 2 runs (3 atoms): 146 to 195 s each on 8 vCPUs (AMD EPYC).", "CCSD(T) in a triple-zeta basis, and MP2 in a quadruple-zeta one, in the DFT code, 2 runs (1 to 2 atoms): 5 to 138 s each on 4 vCPUs (AMD EPYC)."]}